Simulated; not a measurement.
{"series": "Loss of NMe2 from Hf(NMe2)Z3 as a radical, in the gas", "what_changes": "the ligand Z, which stays", "about": "These values are gathered from the members' own records, and the series may have further members that aren't given here. A pair of members is compared in the methods that have both. The methods disagree on it if two put it in opposite orders, each by more than any stated margin, and it's otherwise too close to tell if one is within that margin. Signs are counted likewise. A percentage is null where the mean size is within the margin. Agreement between methods doesn't show that they're right.", "quantities": [{"quantity": "the reaction's enthalpy at 298 K, in kJ/mol", "methods_and_checks": ["Single points, in Gaussian bases, on PBE0-D3(BJ) structures, with shared vibrational and spin–orbit terms. CCSD(T) is in a triple-zeta basis, with MP2's correction to quadruple zeta. A member may never have been made. The check that follows covers only the members that are marked as within it. On 30 measured transition metals' bond enthalpies (nearly all to F, Cl or methyl, and none of them to Zr or Hf), ωB97M-V is off by a mean of 18 kJ/mol (4.8%), and passes the marks that were set beforehand."], "members": [{"member": "HfCl3(NMe2) (Z = Cl)", "ωB97M-V": 399.4, "PBE0-D3(BJ)": 389.1, "r²SCAN-D4": 381.7, "ωB97M(2)": 410.3, "CCSD(T)": 410.6}, {"member": "Hf(NH2)3(NMe2) (Z = NH2, amido)", "note": "In PBE0-D3(BJ), Hf(NH2)3(NMe2) keeps 1 stray imaginary mode, of up to 50i cm⁻¹, which pushing the atoms that way didn't remove.", "ωB97M-V": 387.2, "PBE0-D3(BJ)": 368.1, "r²SCAN-D4": 359.4, "ωB97M(2)": 393.9, "CCSD(T)": 393.2}, {"member": "Hf(NMe2)4 (Z = NMe2, dimethylamido)", "ωB97M-V": 394.5, "PBE0-D3(BJ)": 374.2, "r²SCAN-D4": 362.5, "ωB97M(2)": 398.0, "CCSD(T)": 396.3}, {"member": "Hf(NMe2)(OH)3 (Z = OH, hydroxo)", "ωB97M-V": 375.3, "PBE0-D3(BJ)": 359.4, "r²SCAN-D4": 351.4, "ωB97M(2)": 379.8, "CCSD(T)": 381.1}, {"member": "Hf(NMe2)(OMe)3 (Z = OMe, methoxo)", "ωB97M-V": 372.9, "PBE0-D3(BJ)": 356.1, "r²SCAN-D4": 346.4, "ωB97M(2)": 376.1, "CCSD(T)": 378.0}, {"member": "Hf(NMe2)(OiPr)3 (Z = OiPr, isopropoxo)", "ωB97M-V": 379.7, "PBE0-D3(BJ)": 363.4, "r²SCAN-D4": 352.2, "ωB97M(2)": 381.4}], "agreement": {"margin": 4.0, "all methods": {"on_each_member's_sign": {"agree": 6, "disagree": 0}, "on_each_pair's_order": {"agree": 12, "disagree": 0, "too_close_to_tell": 3}}, "PBE0-D3(BJ) against ωB97M-V": {"on_each_member's_sign": {"agree": 6, "disagree": 0}, "on_each_pair's_order": {"agree": 13, "disagree": 0, "too_close_to_tell": 2}, "mean_difference": -16.4, "mean_absolute_difference_as_percent_of_the_mean_size": 4.3, "mean_absolute_difference_in_changes_between_members_as_percent_of_their_mean_size": 30.4}, "r²SCAN-D4 against ωB97M-V": {"on_each_member's_sign": {"agree": 6, "disagree": 0}, "on_each_pair's_order": {"agree": 12, "disagree": 0, "too_close_to_tell": 3}, "mean_difference": -25.9, "mean_absolute_difference_as_percent_of_the_mean_size": 6.7, "mean_absolute_difference_in_changes_between_members_as_percent_of_their_mean_size": 42.6}, "ωB97M(2) against ωB97M-V": {"on_each_member's_sign": {"agree": 6, "disagree": 0}, "on_each_pair's_order": {"agree": 13, "disagree": 0, "too_close_to_tell": 2}, "mean_difference": 5.08, "mean_absolute_difference_as_percent_of_the_mean_size": 1.3, "mean_absolute_difference_in_changes_between_members_as_percent_of_their_mean_size": 29.1}, "CCSD(T) against ωB97M-V": {"on_each_member's_sign": {"agree": 5, "disagree": 0}, "on_each_pair's_order": {"agree": 8, "disagree": 0, "too_close_to_tell": 2}, "mean_difference": 5.98, "mean_absolute_difference_as_percent_of_the_mean_size": 1.5, "mean_absolute_difference_in_changes_between_members_as_percent_of_their_mean_size": 27.3}}}, {"quantity": "the length of the bond that breaks, in Å", "methods_and_checks": ["Relaxed in PBE0-D3(BJ), in the DFT code. On 33 measured gas-phase bond lengths, PBE0-D3(BJ) is off by a mean of 0.009 Å (0.5%), and passes the marks that were set beforehand."], "members": [{"member": "HfCl3(NMe2) (Z = Cl)", "PBE0-D3(BJ)": 1.97}, {"member": "Hf(NH2)3(NMe2) (Z = NH2, amido)", "PBE0-D3(BJ)": 2.018}, {"member": "Hf(NMe2)4 (Z = NMe2, dimethylamido)", "PBE0-D3(BJ)": 2.037}, {"member": "Hf(NMe2)(OH)3 (Z = OH, hydroxo)", "PBE0-D3(BJ)": 2.021}, {"member": "Hf(NMe2)(OMe)3 (Z = OMe, methoxo)", "PBE0-D3(BJ)": 2.033}, {"member": "Hf(NMe2)(OiPr)3 (Z = OiPr, isopropoxo)", "PBE0-D3(BJ)": 2.031}]}]}